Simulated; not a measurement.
{"formula": "MgHg2CdTe4", "space_group": "I-42m", "property": "point defect", "of": {"defect": "N on Te's site"}, "method": {"name": "DD-RSH-CAM supercell at one k-point, with the atoms held where r²SCAN+rVV10 left them after a search in PBEsol, and corrected for its size", "program": "VASP 6.6.1, with our DFT code for the band gap and the permittivities, and pydefect 0.10.1 for the correction", "known_error": "Four deep acceptors' levels were 0.4 to 1.2 eV deeper than measured."}, "notes": ["Charges from +1 to −1 were calculated, in a supercell of 48 atoms whose images lie 12.2 Å apart. There, at one mean-value k-point, away from Γ, VASP relaxed ten defect structures with PBEsol, and then, with r²SCAN+rVV10, the best at each charge that the defect held. A relaxation stops, often at its first step in the second functional, once it is predicted to gain under 4 meV more in the first or 8 meV in the second, and that gain is counted. One that runs out of steps may have up to 50 meV left. The size correction (after Kumagai and Oba) uses a static permittivity of 13.0 to 15.5 by axis.", "Only the nearest neighbours are listed, so longer bonds may be left out.", "The remaining notes are on the crystal's structure and ground state.", "The ground state's two gaps alone don't show whether spin–orbit coupling has inverted the bands.", "Without spin–orbit coupling, a narrow gap in r²SCAN+rVV10 of a compound of Sb, Te, Hg or Tl can be too wide as well as too narrow.", "With spin–orbit coupling a gap in r²SCAN+rVV10 is usually too narrow, unless the bands are inverted, so it needn't be nearer the real one than the gap without."], "structure": {"cell": {"a": 6.513, "c": 12.954}, "sites": [["Mg", "2a", 0, 0, 0], ["Hg", "4d", 0, 0.5, 0.25], ["Cd", "2b", 0, 0, 0.5], ["Te", "8i", 0.2475, 0.2475, 0.1231]], "relaxed_in": "r²SCAN+rVV10", "starting_structure": "a calculated one from the Alexandria database"}, "values": {"host_band_gap_eV": 1.42, "stable_charges": [1, -1], "transition_levels": [{"charges": "+1/-1", "above_valence_band_eV": 0.31, "below_conduction_band_eV": 1.11}]}, "ground_state": {"method": "r²SCAN+rVV10", "program": "our DFT code", "energy_above_hull_meV_per_atom": 11, "magnetic_order": "none"}, "notes_on_the_results": {"notes": ["VASP then ran DD-RSH-CAM on three of the defect's structures and on the perfect cell, with the atoms held. Those are the states that were stable in r²SCAN or might become so, and the hybrid hasn't tested any other charge. The valence-band top is the perfect cell's highest level, moved by r²SCAN's step from its k-point to the true top, and the gap of 1.4 eV is DD-RSH-CAM's by our DFT code. These values leave out spin–orbit coupling, which narrows the ground state's gap by 0.24 eV. DD-RSH-CAM's share of exact exchange falls from 100% at short range to 11% at long range, which is the inverse of the crystal's electronic permittivity, and is half way between at 0.4 Å.", "As the Fermi level rises through the gap, the defect's charge goes from +1 to −1. (+1/−1) lies 0.31 eV above the valence-band top and 1.11 eV below the conduction-band bottom. It takes more than one electron at once (negative U), and there the charge 0 lies 0.28 eV higher by a hydrogen-like estimate.", "Counting from the valence-band top, the study from r²SCAN+rVV10's energies, in HSE06's gap of 1.1 eV, has (+1/−1) at 0.03 eV. That puts (+1/−1) 1.08 eV below HSE06's conduction-band bottom.", "At a charge of −1, it has 1 Mg at 2.02 Å, 1 Cd at 2.21 Å and 2 Hg at 2.22 Å, where Te had 1 Mg at 2.78 Å, 1 Cd at 2.82 Å and 2 Hg at 2.83 Å. At a charge of +1, it has 1 Mg at 2.05 Å, 1 Te at 2.13 Å, 1 Cd at 2.26 Å and 1 Hg at 2.29 Å, where Te had 1 Mg at 2.78 Å, 1 Cd at 2.82 Å and 2 Hg at 2.83 Å (of which 1 Hg is now 4.93 Å away), and lies 1.4 Å off the site, and one Te atom has moved 1.1 Å towards the defect's site."]}, "run_times": {"this_property": ["Our DFT code, r²SCAN DFPT permittivity and Born charges with their ground state (8 atoms, 147 k-points, further k-points of its own for the field's response): 44 s on 16 vCPUs (AMD EPYC).", "Our DFT code, RPA@r²SCAN dielectric matrix at one q-point with its ground state (8 atoms, 4 k-points, 1,146 empty bands, 150 eV screening cutoff): 25 s on 16 vCPUs (AMD EPYC).", "Our DFT code, DD-RSH-CAM single point (8 atoms, 75 k-points): 79 s on 16 vCPUs (AMD EPYC).", "Our DFT code, r²SCAN single point, 2 runs (8 atoms): 9 s (32 k-points) and 15 s (147 k-points) on 4 vCPUs (AMD EPYC).", "Our DFT code, r²SCAN single point with band energies, 3 runs (8 atoms, 75 k-points): from 11 s (bands at 3 k-points) to 27 s (bands at 61 k-points) on 4 vCPUs (AMD EPYC), summing to 50 s.", "Our DFT code, HSE06 single point (8 atoms, 75 k-points): 44 s on 16 vCPUs (AMD EPYC).", "Our DFT code, r²SCAN DFPT Γ-point phonons, permittivity and Born charges with their ground state (8 atoms, 147 k-points, further k-points of its own for the field's response): 89 s on 16 vCPUs (AMD EPYC).", "pydefect, finite-size charge corrections, 11 runs: 2 to 5 s each on 4 vCPUs, summing to 32 s.", "Its runs, timed or not, include those on the perfect crystal, and the semilocal search for the defect's structures."]}}